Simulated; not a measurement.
{"property": "formation energy and charge levels of a defect in a 2D semiconductor or insulator", "host": "monolayer HfS₂ (1T)", "formula": "HfS2", "defect": "O on a site of S beside a vacancy on a site of S in the same plane of atoms", "symbol": "O_S–v_S", "series": ["Atoms on a site of S, beside a vacancy on a site of S in the same plane of atoms, in monolayer HfS₂, with what is put in changing", "Monolayers with O on the site of an anion beside a vacancy on the site of an anion in the same plane of atoms, with the host changing"], "method": "Plane-wave PAW DFT in our DFT code, on a free-standing monolayer that repeats only in its plane, with no symmetry and no vibrations. r²SCAN+rVV10 made 62 rough relaxations in a cell of 36 sites at one k-point, from different sites, remade bonds, random moves and net spins, and from the lowest neutral shapes among 120 relaxations in a learned potential. The search had no starts from the learned potential PET-MAD. In 3,051 other cases its starts gave a neutral form over 0.1 eV (4% of a typical gap) below the other first starts' in 1.0%, and such a form of another defect in 2.4%. That test covered only neutral states. r²SCAN+rVV10 relaxed the lowest few at each charge in the main cell of 108 sites at Γ, and HSE06, which has no dispersion here, relaxed the lowest few of those, and each charge's shape at the next. r²SCAN+rVV10 also tried HSE06's lowest. rev-vdW-DF2 relaxed only r²SCAN+rVV10's lowest, or failing that HSE06's. Each of these three functionals has its own lattice, which is held. Forces were brought under 0.025 eV/Å. The charges from −2 to +2 were tried. The screened hybrid is a single point on HSE06's structure. It is r²SCAN with a share of exact exchange that follows the sheet's calculated screening, from 10% at short range to 100% at long range. Spin–orbit coupling is only in the values that name it, which are single points with any moment along the normal. Each listed charge's lowest state in the main cell was tested by our DFT code's search for lower electronic states. A charged cell is corrected to a lone defect by our own form of the dielectric-slab correction (after Komsa and others, Phys. Rev. X 4, 031044), with r²SCAN+rVV10's static polarisabilities and the far atoms' potentials.", "lab_check_and_known_error": "This kind missed its lab check for levels, sites and ionisation energies, and passed it for the type of doping. The levels were measured by tunnelling in Mo and W dichalcogenides on substrates, while these sheets are free, and are themselves uncertain by 0.1 to 0.35 eV. With spin–orbit shifts added, HSE06's one-electron levels missed 21 measured depths by 0.30 eV on average (14% of the gap, against a mark of 10%), mostly by being shallower, and ordered 87% of clearly different pairs rightly. Its charge transition levels missed 12 by 0.29 eV (15%), the screened hybrid's by 0.27 (14%), and both ordered only 55% rightly. HSE06 had the measured type of doping in 24 of 26 cases, and the site, shape or spin in 10 of 14, some of them measured on thicker crystals, and two hosts' ionisation energies missed by 3% on average. Before doubtful measurements were set aside those were 25 of 29, 10 of 15 and, for three hosts, 6%. No formation energy was checked against a measurement. In r²SCAN+rVV10, and mostly in Mo and W dichalcogenides, a cell about twice as large moved formation energies and levels by 0.02 eV on average (under 1% of the mean energy or gap), though a shallow carrier's can move by 0.2. In that functional VASP repeated 49 formation energies to 0.02 eV on average (0.7% of their mean size), and 99 levels to under 0.01 eV (0.3% of the gap). In 59 cases from across this kind, a search with three times the starts found an HSE06 state that was over 0.1 eV lower (4% of a typical gap) at 10 of 195 charges, by up to 0.85 eV, though at none in a Mo or W dichalcogenide.", "definitions": "A defect counts as named while its guests stay near their sites and no other atom leaves its own by most of a bond. Other defects of the same atoms, such as swaps, weren't searched in full. Charge transition levels are thermodynamic, between the lowest shapes and spins found at each charge, and include the weakly screened energy of charging a sheet in vacuum. Of the band gaps, only the screened hybrid's and G₀W₀'s have that energy too, so a level just beyond another method's edge (a negative depth) can be inside a free sheet's gap. The screened hybrid's depths can be a few tenths of an eV too large, as its gap is mostly wider than G₀W₀'s and lacks spin–orbit coupling. A substrate or a dielectric would narrow the gap, and make donors and acceptors shallower. A carrier spreads over the cell if its mean weight on the outer half of the atoms is over 60% of that on all. A charge that is only such a carrier isn't counted, and a method that doesn't hold a charge has no value for its levels. A defect that is positive at mid-gap acts as a donor, and one that is negative as an acceptor, while a neutral one may still be a deep trap. There two charges are given where a level lies within 0.1 eV, and a neutral defect's spread carrier counts as given up. The screening length is 2π times the in-plane polarisability. One-electron levels are Kohn–Sham eigenvalues above that method's valence band, aligned by the far atoms with no charge correction. They're among the ten bands on either side of the last filled one, less those that spread over the cell. Without spin or spin–orbit coupling each holds two electrons. HSE06's solid reservoirs have r²SCAN+rVV10's cells, which are scaled to its own minimum unless they hold layers, chains or molecules. In a limit that is rich in one of the host's elements, the monolayer sets the other's, and no further compound is considered. A method in which the monolayer is unstable against its elements has no such limits. Heights count from the bent sheet, and nearest atoms are in Å from the defect's middle, with z along the normal. Moments are Hirshfeld's. A small v is a vacancy.", "notes": ["O_S–v_S(0) has another spin within 0.05 eV in HSE06, so its spin is undecided.", "At the charge -1, r²SCAN+rVV10 didn't hold a further electron at the defect.", "At the charge -2, r²SCAN+rVV10 didn't hold a further electron at the defect."], "host_values": {"lattice_constants_Å": {"HSE06": [3.649], "r²SCAN+rVV10": [3.633], "rev-vdW-DF2": [3.629]}, "bonds_in_HSE06_Å": {"Hf–S": [2.55]}, "band_gap_eV": {"HSE06": 2.18, "screened hybrid": 3.05, "r²SCAN+rVV10": 1.63, "rev-vdW-DF2": 1.22, "r²SCAN+rVV10 with spin–orbit coupling": 1.56, "G₀W₀ from r²SCAN, on HSE06's structure": 3.04}, "valence_band_from_the_vacuum_eV": {"HSE06": -7.06, "screened hybrid": -7.5, "r²SCAN+rVV10": -6.71, "rev-vdW-DF2": -6.52, "r²SCAN+rVV10 with spin–orbit coupling": -6.64}, "static_screening_length_in_r²SCAN+rVV10_Å": 101.8, "carriers_trapped_by_the_perfect_sheet": {"about": "In the same cells and methods, the sheet with no defect was searched for a pair of holes or of electrons that traps itself, from joined atoms and broken bonds, and in HSE06 for a single carrier, from a few distortions. A positive depth means that they are lower trapped than in the band, and a negative one that the state is metastable. No barrier to trapping was calculated, and none of this was checked against a measurement.", "states": [{"carriers": "two holes", "structure_in_HSE06": "Of the host's atoms, these have drawn together: S–S from 3.65 to 2.09 Å. Of the host's atoms, these have drawn apart: Hf–S from 2.55 to 3.66 Å (×2). The sheet bends by 0.2 Å across the cell.", "transition": "(+2/0)", "above_the_valence_band_eV": {"HSE06": -0.27, "screened hybrid": 0.06, "r²SCAN+rVV10": -0.7}}]}, "formation_energy_eV_per_formula_unit": {"HSE06": -5.32, "r²SCAN+rVV10": -5.21, "rev-vdW-DF2": -4.72}}, "formation_energy_when_neutral_eV": {"caution": "Some of these results are doubtful; see the notes after them.", "from O₂ gas and α-S": {"HSE06": 1.77, "r²SCAN+rVV10": 1.42, "rev-vdW-DF2": 0.77}, "on the two limits": "They are lower bounds, since a guest's own compounds with the host's elements may form first, which can raise them by several eV.", "Hf-rich, with O from O₂ gas": {"HSE06": -3.55, "r²SCAN+rVV10": -3.79, "rev-vdW-DF2": -3.95}, "S-rich, with O from O₂ gas": {"HSE06": 1.77, "r²SCAN+rVV10": 1.42, "rev-vdW-DF2": 0.77}, "notes_on_the_results": {"caution": ["A carrier spreads over the cell, so this value depends on the cell's size. In r²SCAN+rVV10 it moves by +0.27 eV from Γ to the zone's boundary."]}}, "energy_to_part_it_into_its_two_neutral_defects_eV": {"HSE06": -0.06, "r²SCAN+rVV10": -0.06, "rev-vdW-DF2": -0.05}, "charge_with_the_Fermi_level_at_mid_gap": {"HSE06": "+2", "screened hybrid": "+2", "r²SCAN+rVV10": "+2", "rev-vdW-DF2": "+2 or +1"}, "charges_stable_within_the_gap": {"HSE06": [2, 1, 0], "screened hybrid": [2, 1, 0]}, "charge_transition_levels": [{"transition": "(+2/+1)", "caution": "Some of these results are doubtful; see the notes after them.", "from_the_vacuum_eV": {"HSE06": -5.48, "screened hybrid": -5.45, "r²SCAN+rVV10": -5.65, "rev-vdW-DF2": -5.86, "r²SCAN+rVV10 with spin–orbit coupling": -5.65}, "above_the_valence_band_eV": {"HSE06": 1.58, "screened hybrid": 2.04, "r²SCAN+rVV10": 1.05, "rev-vdW-DF2": 0.66, "r²SCAN+rVV10 with spin–orbit coupling": 0.99}, "below_the_conduction_band_eV": {"HSE06": 0.61, "screened hybrid": 1.01, "r²SCAN+rVV10": 0.57, "rev-vdW-DF2": 0.57, "r²SCAN+rVV10 with spin–orbit coupling": 0.57}, "notes_on_the_results": {"caution": ["A carrier spreads over the cell, so this is a shallow, band-like level whose depth is mostly set by the cell's size, above all in the screened hybrid. In r²SCAN+rVV10 it moves by +0.09 eV from Γ to the zone's boundary."]}}, {"transition": "(+1/0)", "caution": "Some of these results are doubtful; see the notes after them.", "from_the_vacuum_eV": {"HSE06": -5.13, "screened hybrid": -5.1, "r²SCAN+rVV10": -5.29, "rev-vdW-DF2": -5.5, "r²SCAN+rVV10 with spin–orbit coupling": -5.29}, "above_the_valence_band_eV": {"HSE06": 1.93, "screened hybrid": 2.4, "r²SCAN+rVV10": 1.41, "rev-vdW-DF2": 1.01, "r²SCAN+rVV10 with spin–orbit coupling": 1.35}, "below_the_conduction_band_eV": {"HSE06": 0.25, "screened hybrid": 0.66, "r²SCAN+rVV10": 0.21, "rev-vdW-DF2": 0.21, "r²SCAN+rVV10 with spin–orbit coupling": 0.21}, "notes_on_the_results": {"caution": ["A carrier spreads over the cell, so this is a shallow, band-like level whose depth is mostly set by the cell's size, above all in the screened hybrid. In r²SCAN+rVV10 it moves by +0.09 eV from Γ to the zone's boundary."]}}], "agreement_of_the_methods": "HSE06, r²SCAN+rVV10 and rev-vdW-DF2 agree on the sign of the formation energy from the elements, and span 1.00 eV, or 56% of the largest. HSE06, screened hybrid, r²SCAN+rVV10 and rev-vdW-DF2 agree on its charge at mid-gap, though a level lies close to there. From the vacuum, the 4 functionals' (+2/+1) levels span 0.41 eV, or 19% of HSE06's gap. From the vacuum, the 4 functionals' (+1/0) levels span 0.40 eV, or 18% of HSE06's gap.", "states": [{"charge": 2, "method": "HSE06", "net_spin_μB": 0, "structure": "One O lies 0.87 Å inwards and 0.08 Å sideways from a site of S, with 3 Hf at 2.06 and 2.12 (×2) Å. A site of S is empty, and around it Hf–Hf is 4.17, 4.20 and 4.29 Å, against 3.65 Å in the perfect sheet. The two sites are 3.65 Å apart, in one plane of atoms. The sheet bends by 0.3 Å across the cell.", "Bader_charges_e": ["O -1.35"], "one_electron_levels_in_the_gap_eV": {"HSE06": [], "r²SCAN+rVV10 with spin–orbit coupling": []}, "charge_correction_eV": 1.88, "nearest_atoms": ["O 0.89 -1.61 0.32", "Hf -0.80 -0.88 -0.59", "Hf 2.64 -0.58 -0.27", "Hf 1.00 -3.66 -0.25", "S 2.85 -2.67 -1.72", "S 0.87 0.64 -1.71", "Hf -2.98 2.82 -0.48", "Hf 1.19 2.82 -0.50", "S -0.96 -2.86 -1.85", "S -2.47 -1.48 1.14", "S 2.58 1.58 1.14", "S 4.43 -1.54 1.25", "S 0.92 4.63 1.19", "S -4.41 1.67 1.21", "S -0.81 -4.62 1.27", "S -2.71 4.65 1.19", "S 2.72 -4.64 1.27", "S -2.64 0.59 -1.59", "S -0.90 3.68 -1.61"]}, {"charge": 1, "method": "HSE06", "net_spin_μB": 1, "structure": "One O lies 0.87 Å inwards and 0.08 Å sideways from a site of S, with 3 Hf at 2.06 and 2.12 (×2) Å. A site of S is empty, and around it Hf–Hf is 4.18, 4.21 and 4.30 Å, against 3.65 Å in the perfect sheet. The two sites are 3.65 Å apart, in one plane of atoms. The sheet bends by 0.3 Å across the cell.", "Bader_charges_e": ["O -1.35"], "electrons_spread_over_the_cell": 1, "one_electron_levels_in_the_gap_eV": {"HSE06": [], "r²SCAN+rVV10 with spin–orbit coupling": []}, "charge_correction_eV": 0.51, "nearest_atoms": ["O 0.89 -1.61 0.31", "Hf -0.80 -0.88 -0.59", "Hf 2.64 -0.58 -0.27", "Hf 1.00 -3.66 -0.25", "S 2.86 -2.68 -1.72", "S 0.87 0.64 -1.72", "Hf -2.99 2.82 -0.46", "Hf 1.19 2.82 -0.50", "S -0.96 -2.86 -1.87", "S -2.47 -1.48 1.13", "S 2.59 1.57 1.14", "S 4.43 -1.53 1.25", "S 0.93 4.63 1.20", "S -4.42 1.67 1.22", "S -0.82 -4.62 1.26", "S -2.72 4.66 1.21", "S 2.71 -4.64 1.28", "S -2.64 0.60 -1.59", "S -0.91 3.68 -1.60"]}, {"charge": 0, "method": "HSE06", "net_spin_μB": 0, "structure": "One O lies 0.86 Å inwards and 0.08 Å sideways from a site of S, with 3 Hf at 2.05 and 2.12 (×2) Å. A site of S is empty, and around it Hf–Hf is 4.18, 4.22 and 4.31 Å, against 3.65 Å in the perfect sheet. The two sites are 3.66 Å apart, in one plane of atoms. The sheet bends by 0.2 Å across the cell.", "Bader_charges_e": ["O -1.36"], "electrons_spread_over_the_cell": 2, "one_electron_levels_in_the_gap_eV": {"HSE06": [], "r²SCAN+rVV10 with spin–orbit coupling": []}, "nearest_atoms": ["O 0.89 -1.62 0.34", "Hf -0.80 -0.88 -0.56", "Hf 2.64 -0.58 -0.25", "Hf 1.00 -3.66 -0.24", "S 2.85 -2.67 -1.71", "S 0.87 0.64 -1.69", "Hf -2.99 2.83 -0.45", "Hf 1.19 2.83 -0.47", "S -0.96 -2.85 -1.86", "S -2.48 -1.49 1.15", "S 2.60 1.57 1.16", "S 4.43 -1.53 1.27", "S 0.93 4.65 1.22", "S -4.43 1.67 1.22", "S -0.82 -4.63 1.26", "S -2.72 4.66 1.22", "S 2.71 -4.64 1.30", "S -2.63 0.60 -1.57", "S -0.90 3.68 -1.58"], "next_states_found": [{"higher_by_eV": {"HSE06": 0.02}, "net_spin_μB": 2, "structure": "One O lies 0.86 Å inwards and 0.08 Å sideways from a site of S, with 3 Hf at 2.06 and 2.12 (×2) Å. A site of S is empty, and around it Hf–Hf is 4.17, 4.21 and 4.29 Å, against 3.65 Å in the perfect sheet. The two sites are 3.65 Å apart, in one plane of atoms. The sheet bends by 0.2 Å across the cell."}, {"higher_by_eV": {"HSE06": 0.21}, "net_spin_μB": 0, "structure": "One O lies 0.83 Å inwards from a site of S, with 3 Hf at 2.10 Å. A site of S is empty, and around it Hf–Hf is 3.53, 3.55 and 3.63 Å, against 3.65 Å in the perfect sheet. The two sites are 3.65 Å apart, in one plane of atoms. The sheet bends by 0.2 Å across the cell."}]}], "lowest_neutral_shapes_of_the_search": [{"method": "r²SCAN+rVV10, roughly, in the small cell", "above_the_lowest_eV": 0.0, "net_spin_μB": 0, "structure": "One O lies 0.81 Å inwards and 0.11 Å sideways from a site of S, with 3 Hf at 2.07 and 2.12 (×2) Å. A site of S is empty, and around it Hf–Hf is 4.19, 4.24 and 4.27 Å, against 3.63 Å in the perfect sheet. The two sites are 3.64 Å apart, in one plane of atoms."}, {"method": "r²SCAN+rVV10, roughly, in the small cell", "above_the_lowest_eV": 0.21, "net_spin_μB": 0, "structure": "One O lies 0.78 Å inwards from a site of S, with 3 Hf at 2.11 Å. A site of S is empty, and around it Hf–Hf is 3.54, 3.57 and 3.68 Å, against 3.63 Å in the perfect sheet. The two sites are 3.63 Å apart, in one plane of atoms."}], "run_times": ["r²SCAN+rVV10 single point in our DFT code (36 atoms): 14 s on 4 vCPUs (AMD EPYC).", "r²SCAN+rVV10 rough relaxations of the search, up to eight in turn, in our DFT code, 14 runs (35 atoms): 35 to 950 s each on 4 vCPUs (AMD EPYC 9755).", "relaxations with a learned potential, and not DFT (35 atoms): 4 s on one shared H100.", "r²SCAN+rVV10 single point in our DFT code, 5 runs (107 to 108 atoms): 45 to 193 s each on 16 vCPUs (AMD EPYC, AMD EPYC 9755).", "r²SCAN+rVV10 relaxation in our DFT code, 8 runs (107 atoms): 135 to 607 s each on 16 vCPUs (AMD EPYC 9755, Intel Xeon 6975P-C, Intel Xeon Platinum 8488C).", "HSE06 single point in our DFT code (108 atoms): 14 s on one H200.", "HSE06 relaxation in our DFT code, 5 runs (107 atoms): 15 to 31 s each on one H100.", "HSE06 search for a lower electronic state in our DFT code, 3 runs (107 atoms): 50 to 103 s each on one H100.", "r²SCAN+rVV10 search for a lower electronic state in our DFT code, 3 runs (107 atoms): 433 to 912 s each on 16 vCPUs (AMD EPYC 9755, Intel Xeon 6975P-C).", "screened hybrid single point in our DFT code (108 atoms): 819 s on 16 vCPUs (AMD EPYC).", "screened hybrid single point with a search for a lower electronic state in our DFT code, 3 runs (107 atoms): 71 to 189 s each on one H100.", "rev-vdW-DF2 single point in our DFT code (108 atoms): 36 s on 16 vCPUs (AMD EPYC).", "rev-vdW-DF2 relaxation with a search for a lower electronic state in our DFT code, 3 runs (107 atoms): 138 to 487 s each on 16 vCPUs (AMD EPYC 9755).", "r²SCAN+rVV10 spin–orbit single point in our DFT code (108 atoms): 107 s on 32 vCPUs (AMD EPYC).", "r²SCAN+rVV10 spin–orbit single point with a search for a lower electronic state in our DFT code, 3 runs (107 atoms): 29 to 68 s each on one H100."]}